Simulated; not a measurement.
{"formula": "Ba2Cu3O5", "space_group": "Immm", "property": "magnetic moments under pressure", "method": {"name": "r²SCAN, from cells of slightly less and more volume with the shape and atoms relaxed, at 0 K", "program": "dft", "known_error": "In our tests of r²SCAN on three strongly magnetic metals, the net moment's fall with pressure was within 12% of the measured one in two of them, but three times too small in YFe₂, and in 29 crystals whose d ln m/d ln V was 1 or more, another meta-GGA found no magnetic order in half, and typically differed by a factor of two in the rest."}, "notes": ["The remaining notes are on the crystal's structure and ground state.", "Without a U, r²SCAN can turn an insulating oxide or halide with moments into a metal.", "r²SCAN can give a metal moments that are too large, or that the real one lacks, and can choose the wrong order."], "caution": "The crystal's structure or ground state is in some doubt; see the notes after the results.", "values": {"log_moment_slope_with_log_volume": 0.13, "hydrostatic_bulk_modulus_GPa": 109}, "structure": {"cell": {"a": 3.775, "b": 3.98, "c": 18.369}, "sites": [["Ba", "4i", 0, 0, 0.3907], ["Cu", "2a", 0, 0, 0], ["Cu", "4i", 0, 0, 0.2216], ["O", "2d", 0.5, 0, 0.5], ["O", "4i", 0, 0, 0.103], ["O", "4j", 0.5, 0, 0.2547]], "relaxed_in": "r²SCAN", "starting_structure": "a calculated one from the Open Quantum Materials Database"}, "ground_state": {"method": "r²SCAN", "program": "dft", "energy_above_hull_meV_per_atom": 53, "magnetic_order": "antiferromagnetic"}, "notes_on_the_results": {"notes": ["With 2% less and more volume (steps of 0.02 in ln V), and the shape and atoms relaxed, in the same magnetic order, the pressure changes by +2.34 and −2.03 GPa, which is a bulk modulus of 109 GPa. Each 1% of volume changes a by 0.30%, b by 0.21% and c by 0.48%.", "The integral of the spin density's size, which is 0.14 μB per atom, changes by −0.43% when squeezed and by +0.08% when stretched, so d ln m/d ln V is 0.13.", "The remaining notes are on the crystal's structure and ground state.", "Another structure of this formula, one built by analogy in space group Cmmm, lies 24 meV per atom below the crystal."]}, "run_times": {"this_property": ["r²SCAN relaxation in a fixed cell, 9 runs (20 atoms, 405 k-points, spin-polarised): from 96 s (3 steps) to 2.5 min (4 steps) on 16 vCPUs, summing to 17 min."]}}